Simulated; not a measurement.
{"formula": "TlMgSbS3", "space_group": "P2_1/m", "property": "relaxed structure and formation energy", "method": {"name": "r²SCAN+rVV10", "program": "our DFT code"}, "notes": ["A learned potential took the relaxation's first steps, and DFT finished it. No distortion of lower symmetry was looked for, except any that an order of spins or orbitals brings, so the crystal may be unstable against one.", "The values with spin–orbit coupling rest on a further run, with no atom moved. All the others leave it out. In our tests on six compounds, our DFT code and VASP differed by 0.01 eV per atom on average in the coupling's effect on the formation energy.", "The hull is built from a list of measured and predicted phases of these elements, in the same method. Most of those were relaxed by a learned potential and then loosely by DFT, which in a few left the potential's cell as it was.", "Without spin–orbit coupling, which lowers free atoms of Tl, Pb, Bi and Po, the cohesive energy is too high.", "A label such as S1 counts that element's sites, in the structure's order.", "Our list of phases has no other structure of this formula, so none was compared.", "The gap in r²SCAN+rVV10 is typically 20 to 30% too narrow, by our tests."], "caution": "Some of these results are doubtful; see the notes after them.", "structure": {"cell": {"a": 8.595, "b": 3.961, "c": 9.352, "beta": 87.85}, "sites": [["Tl", "2e", 0.086, 0.25, 0.1441], ["Mg", "2e", 0.1313, 0.25, 0.5496], ["Sb", "2e", 0.5614, 0.25, 0.1781], ["S", "2e", 0.2361, 0.25, 0.7885], ["S", "2e", 0.6453, 0.25, 0.9253], ["S", "2e", 0.8408, 0.25, 0.5978]], "relaxed_in": "r²SCAN+rVV10", "before_relaxation": {"source": "a calculated one from the Alexandria database", "space_group": "P2_1/m", "cell": {"a": 9.214, "b": 4.035, "c": 9.532, "beta": 97.46}, "sites": [["Tl", "2e", 0.154, 0.25, 0.196], ["Mg", "2e", 0.1032, 0.25, 0.5898], ["Sb", "2e", 0.632, 0.25, 0.1444], ["S", "2e", 0.1714, 0.25, 0.8495], ["S", "2e", 0.5966, 0.25, 0.8837], ["S", "2e", 0.8298, 0.25, 0.5312]]}}, "values": {"formation_energy_eV_per_atom": -0.748, "energy_above_hull_meV_per_atom": 98, "cohesive_energy_eV_per_atom": 3.45, "band_gap_eV": 1.64, "gap_is_direct": false, "least_direct_gap_eV": 1.69, "density_g_per_cm3": 4.66, "volume_Å3_per_atom": 26.52, "magnetic_order": "none", "formation_energy_with_spin_orbit_eV_per_atom": -0.719, "band_gap_with_spin_orbit_eV": 1.56, "least_direct_gap_with_spin_orbit_eV": 1.62, "dimensions_of_bonding": 3, "is_polar": false, "nearest_neighbours_Å": {"Mg–S": 2.42, "Sb–S": 2.45, "Tl–S": 3.09}, "neighbours": {"Tl": "7 S at 3.09 to 3.52 Å and 2 Tl at 3.70 Å", "Mg": "4 S (2 at 2.42, 1 at 2.44 and 1 at 2.52 Å) [MgS₄, with angles of 100, 103, 110 and 119°]", "Sb": "5 S (1 at 2.45, 2 at 2.66 and 2 at 2.85 Å)", "S1": "1 Mg at 2.44 Å, 2 Sb at 2.66 Å and 3 Tl (2 at 3.44 and 1 at 3.52 Å)", "S2": "3 Sb (1 at 2.45 and 2 at 2.85 Å) and 2 Tl at 3.09 Å", "S3": "3 Mg (2 at 2.42 and 1 at 2.52 Å) and 2 Tl at 3.20 Å"}, "shortest_distances_of_other_pairs_Å": {"Mg–Mg": 3.17, "Tl–Mg": 3.83, "Sb–Sb": 3.96}, "lowest_mixture_of_other_formulas": [{"formula": "TlSbS2", "space_group": "P-1", "share_of_atoms": 0.667, "formation_energy_eV_per_atom": -0.419}, {"formula": "MgS", "space_group": "Fm-3m", "share_of_atoms": 0.333, "formation_energy_eV_per_atom": -1.699, "structure_is_from": "the Materials Project"}], "energy_above_that_mixture_meV_per_atom": 98}, "notes_on_the_results": {"notes": ["The crystal's relaxation moved far from the starting structure.", "Through its 7 S, Tl shares faces with 2 Tl, edges with 2 Tl, 3 Mg and 4 Sb, and corners with 3 Mg and 4 Sb. Through its 4 S, Mg shares edges with 3 Tl and 2 Mg, and corners with 3 Tl, 2 Mg (Mg–S–Mg 110°) and 2 Sb. Through its 5 S, Sb shares edges with 4 Tl and 4 Sb, and corners with 4 Tl and 2 Mg.", "The strongest bonds, judged by their lengths, form a three-dimensional network, which would be layers without the Sb–S bonds of 2.85 Å or more.", "The formation energy is relative to hcp Tl, hcp Mg, rhombohedral Sb and orthorhombic S₈.", "No moments survive from a start with parallel spins.", "The band gap is indirect, from Γ to a point near k = (0.09, 0, −0.39). At their nearest, the two edges' k-points lie 0.27 Å⁻¹ apart. The least direct gap lies at Γ. Here k is in the reciprocal axes of the conventional cell."], "on_the_method": {"known_error": "On compounds with a large volume per atom in our tests, it missed measured formation enthalpies by 0.06 eV per atom and volumes by 1.7% on average. Its competing phases and elements may have used any of our builds. Put on one zero, their energies agreed within 0.13 meV per atom in nine of ten, but about one magnetic run in fifty ended in another state."}}, "run_times": {"relaxation_and_ground_state": ["The learned potential PET-MAD, first guess at the structure, which DFT may not use (12 atoms): 11 s on 4 vCPUs (AMD EPYC).", "Our DFT code, r²SCAN+rVV10 single point, 2 runs (12 atoms, 24 k-points): 12 s and 20 s (spin-polarised) on 4 vCPUs (Intel Xeon).", "Our DFT code, r²SCAN+rVV10 relaxation, 3 runs (12 atoms): from 9 s (126 k-points, 2 steps) to 16 s (24 k-points, 13 steps) on 16 vCPUs (Intel Xeon), summing to 37 s.", "Our DFT code, r²SCAN+rVV10 single point with band energies (12 atoms, 36 k-points, bands at 93 k-points): 10 s on 16 vCPUs (Intel Xeon).", "Our DFT code, r²SCAN+rVV10 single point with band energies, 2 runs (12 atoms, 36 k-points): 16 s (bands at 22 k-points) and 18 s (bands at 26 k-points) on 4 vCPUs (Intel Xeon).", "Our DFT code, r²SCAN+rVV10+SOC single point with band energies (12 atoms, 24 k-points, bands at 13 k-points): 11 s on 16 vCPUs (Intel Xeon).", "Together these used 21 vCPU-minutes."]}}